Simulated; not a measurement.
{"formula": "AlAs", "space_group": "F-43m", "property": "relaxed structure and ground state", "method": {"name": "vdW-DF2", "program": "VASP 6.6.1", "in_general": "The crystal is relaxed with density functional theory in VASP, a plane-wave PAW code, using vdW-DF2, a nonlocal van der Waals functional, with spin. DFT starts from a learned potential's guess (PET-MAD or PET-OMat) where that lies near the starting structure, and from the starting structure too where the guess goes far. A few collinear magnetic orders are tried wherever a moment survives, and the relaxation keeps the starting symmetry unless such an order lowers it. All this is at 0 K, for perfectly ordered crystals, without zero-point energy, spin–orbit coupling or a Hubbard U. VASP gives the energies, forces and stresses, and our own optimiser moves the atoms and the cell, with the stress corrected for the finite cutoff."}, "values": {"volume_Å3_per_atom": 24.75, "density_g_per_cm3": 3.42, "formation_energy_eV_per_atom": -0.672, "band_gap_eV": 1.28, "least_direct_gap_eV": 1.28, "magnetic_order": "none"}, "structure": {"cell": {"a": 5.828}, "sites": [["Al", "4a", 0, 0, 0], ["As", "4c", 0.25, 0.25, 0.25]], "relaxed_in": "vdW-DF2", "starting_structure": "a measured one from the Crystallography Open Database", "before_relaxation": {"space_group": "F-43m", "cell": {"a": 5.661}, "sites": [["Al", "4a", 0, 0, 0], ["As", "4c", 0.25, 0.25, 0.25]]}}, "measured": ["Measured at an unlisted temperature: a = 5.661 Å (Leszczynski et al., Crystal Research and Technology 27, 97, 1992; COD 1540257). The relaxed volume is 9.1% larger."], "notes_on_the_results": {"notes": ["Relaxed AlAs: space group F-43m, 2 atoms in the primitive cell, 24.75 Å³ per atom, 3.42 g/cm³", "Neighbours: Al has 4 As at 2.52 Å [AlAs₄ tetrahedron]. As has 4 Al at 2.52 Å.", "Formation energy: −0.672 eV per atom, from fcc Al (space group Fm-3m) and grey As (space group R-3m).", "Magnetism: no moments survive from a start with parallel spins.", "Band gap (vdW-DF2): 1.28 eV, direct, at Γ."]}, "run_times": {"this_calculation": ["VASP, vdW-DF2 single point, 2 runs (2 atoms): 6 s (7×7×7 k-mesh) and 9 s (5×5×5 k-mesh, spin-polarised, light settings) on 16 vCPUs (AMD EPYC).", "The learned potential PET-OMat, finite-difference Hessian to precondition DFT's relaxation (2 atoms): 9 s on 4 vCPUs (AMD EPYC).", "VASP, vdW-DF2 relaxation (2 atoms, 5×5×5 k-mesh, 3 steps): 24 s on 16 vCPUs (Intel Xeon).", "VASP, vdW-DF2 single point with band energies (2 atoms, 6×6×6 k-mesh, bands at 54 k-points): 11 s on 16 vCPUs (AMD EPYC).", "Together these used 14 vCPU-minutes."]}}